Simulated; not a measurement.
{"formula": "NaLiHgTe2", "space_group": "C2/m", "property": "Bader charges", "method": {"name": "r²SCAN+rVV10, with Bader's analysis of the density", "program": "our DFT code", "known_error": "In our tests on over 100 crystals, our DFT code's and VASP's mean charges of an element differed by 0.01 e in the median, and by about 0.3 e at most, in perchlorates, where our DFT code's match a calculation with all the electrons."}, "notes": ["Sites are numbered by element in the order of the structure's list, and are given only where an element's atoms differ by 0.05 e or more.", "A Bader charge is not an oxidation state: in a salt it's usually smaller, and in an alloy it also counts how the atoms share the space.", "Our own script averages the atoms' charges, and gives any maximum of the density on a bond between two like atoms of a non-metal or metalloid to those atoms.", "The values leave out spin–orbit coupling.", "The remaining notes are on the crystal's structure and ground state.", "Without spin–orbit coupling, a narrow gap in r²SCAN+rVV10 of a compound of Sb, Te, Hg or Tl can be too wide as well as too narrow.", "With spin–orbit coupling a gap in r²SCAN+rVV10 is usually too narrow, so it needn't be nearer the real one than the gap without."], "values": {"mean_charges_e": {"Na": 0.86, "Li": 0.88, "Hg": 0.08, "Te": -0.91}, "charges_of_unlike_sites_e": {"Te1": -1.03, "Te2": -0.78}, "mean_basin_volumes_Å3": {"Na": 10.9, "Li": 4.0, "Hg": 28.9, "Te": 50.6}}, "structure": {"cell": {"a": 15.01, "b": 4.562, "c": 10.875, "beta": 128.09}, "sites": [["Na", "4i", 0.2233, 0, 0.1402], ["Li", "4i", 0.3595, 0, 0.5759], ["Hg", "4i", 0.0445, 0, 0.7034], ["Te", "4i", 0.1823, 0, 0.6003], ["Te", "4i", 0.4324, 0, 0.1244]], "relaxed_in": "r²SCAN+rVV10", "starting_structure": "a calculated one from the Alexandria database"}, "ground_state": {"method": "r²SCAN+rVV10", "program": "our DFT code", "energy_above_hull_meV_per_atom": 40, "magnetic_order": "none"}, "run_times": {"this_property": ["Our DFT code, r²SCAN+rVV10 single point with Bader charges (10 atoms, 144 k-points): 7 s on 16 vCPUs (AMD EPYC)."]}}